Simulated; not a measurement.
{"formula": "Pd9In2Sb", "space_group": "P4/mmm", "property": "plasma frequency and Fermi velocity", "method": {"name": "r²SCAN", "program": "The DFT code and BoltzTraP2 26.3.1", "known_error": "In our tests on 28 metals, its plasma frequencies missed the measured ones by 13% in the median and were mostly too high, most of all in the magnets Fe and FeSn, at 1.7 and 2.6 times the measured."}, "notes": ["BoltzTraP2 interpolated the bands from 702 irreducible k-points. The sums over the Fermi surface are at 300 K, without spin–orbit coupling. The plasma frequency is Drude's, unscreened. All electrons are taken to have one mean free path λ, which isn't calculated. Correlations that make electrons heavier are left out."], "structure": {"cell": {"a": 3.994, "c": 12.069}, "sites": [["Pd", "1a", 0, 0, 0], ["Pd", "2e", 0, 0.5, 0.5], ["Pd", "2g", 0, 0, 0.3312], ["Pd", "4i", 0, 0.5, 0.1653], ["In", "2h", 0.5, 0.5, 0.3357], ["Sb", "1c", 0.5, 0.5, 0]], "relaxed_in": "r²SCAN", "starting_structure": "a calculated one from the Alexandria database"}, "values": {"plasma_frequency_eV": 3.58, "rms_fermi_velocity_1e5_m_per_s": 3.74, "resistivity_times_mean_free_path_1e-16_ohm_m2": 17.3, "lowest_plasma_frequency_eV": 3.31, "highest_plasma_frequency_eV": 3.7, "resistivity_times_mean_free_path_along_best_axis_1e-16_ohm_m2": 16.8, "resistivity_times_mean_free_path_along_worst_axis_1e-16_ohm_m2": 18.2}, "ground_state": {"method": "r²SCAN", "program": "dft", "energy_above_hull_meV_per_atom": 15, "magnetic_order": "none"}, "notes_on_the_results": {"notes": ["The plasma frequency is 3.70 eV in the ab plane and 3.31 along c, with a root mean square of 3.58. On their own k-mesh, these sums have 0.56 states per eV and atom at the Fermi level.", "The resistivity times λ is 16.8 × 10⁻¹⁶ Ω m² in the ab plane and 18.2 along c, with a harmonic mean of 17.3."]}, "run_times": {"this_property": ["r²SCAN single point with band energies (12 atoms, 256 k-points, bands at 50 k-points): 30 s on 4 vCPUs (AMD EPYC).", "r²SCAN single point with band energies, 6 runs (12 atoms, 256 k-points): from 14 s (bands at 126 k-points) to 29 s (bands at 320 k-points) on 16 vCPUs (AMD EPYC), summing to 2.3 min.", "BoltzTraP2, band interpolation and Boltzmann transport, 4 runs (12 atoms, 9 bands): from 5 s (50 irreducible k-points) to 9 s (702 irreducible k-points) on 4 vCPUs (AMD EPYC), summing to 25 s.", "Together these used 40 vCPU-minutes."]}}